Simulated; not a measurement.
{"formula": "EuTe", "space_group": "Pm-3m", "property": "magnetic ground state among collinear orders", "method": {"name": "r²SCAN+rVV10", "program": "dft", "known_error": "On compounds whose moments are Eu's in our tests, it told rightly whether a magnet has a net moment or is an antiferromagnet in 40 of 65, gave a net moment to 25 of the 51 antiferromagnets, and gave moments to all 6 that have no magnetic order. Its competing phases and elements may have used any of our builds. Put on one zero, their energies agreed within 0.13 meV per atom in nine of ten, but about one magnetic run in fifty ended in another state."}, "notes": ["The moments are spins alone, and a site's is that within a sphere whose radius is about 0.4 of its atom's shortest bond.", "The values with spin–orbit coupling rest on a further run, with no atom moved and the spins started along c. All the others leave it out.", "The polarisation is averaged over about 0.1 eV.", "A real form can lie above another if it is made at high pressure or temperature. DFT can also misrank two forms, as r²SCAN puts rutile above anatase, and hcp Co above bcc.", "r²SCAN can make the volume of a compound of divalent Eu 5% too small."], "caution": "Some of these results are doubtful; see the notes after them.", "values": {"magnetic_order": "ferromagnetic", "kind_of_order_is_decided_in_this_method": true, "net_moment_μB_per_formula_unit": 7.0, "magnetisation_T": 1.31, "site_moments_μB": {"Eu": 6.95, "Te": -0.09}, "spin_polarisation_at_fermi_level_percent": 100, "whole_band_gap_of_the_insulating_spin_eV": 1.01, "with_spin_orbit": {"sizes_of_spin_moments_μB": {"Eu": 6.92}, "net_spin_moment_μB_per_formula_unit": 6.98}, "without_it_on_the_same_k_points": {"sizes_of_spin_moments_μB": {"Eu": 6.95}, "net_spin_moment_μB_per_formula_unit": 7.0}, "list_of_orders": [{"order": "parallel spins", "energy_meV_per_magnetic_atom": 0}, {"order": "spins opposed in 1/6 of the Eu–Eu pairs at 3.97 Å and half at 6.87 Å", "energy_meV_per_magnetic_atom": 12.8}, {"order": "spins opposed in 1/3 of the Eu–Eu pairs at 3.97 Å and all at 6.87 Å", "energy_meV_per_magnetic_atom": 18.7}, {"order": "spins opposed in 2/3 of the Eu–Eu pairs at 3.97 Å and none at 6.87 Å", "energy_meV_per_magnetic_atom": 27}]}, "measured": ["Measured on EuTe (NaCl type, Fm-3m): ordered moment 6.94 μB (for Eu, extrapolated to 0 K)."], "structure": {"cell": {"a": 3.968}, "sites": [["Eu", "1a", 0, 0, 0], ["Te", "1b", 0.5, 0.5, 0.5]], "relaxed_in": "r²SCAN+rVV10", "starting_structure": "a calculated one from the Materials Project"}, "ground_state": {"method": "r²SCAN+rVV10", "program": "dft", "energy_above_hull_meV_per_atom": 254}, "notes_on_the_results": {"notes": ["By their coarse meshes of k-points, the list's energies can be several meV off.", "The crystal lies 254 meV per atom above another structure of this formula, a measured one (COD 1010578) in space group Fm-3m.", "The pairs that Te bridges at over 140° are Eu–Te–Eu at 6.87 Å (180°).", "This is the lowest state found from five collinear starts. The list's distances and energies, per Eu, are from rougher runs with fewer k-points, on the structure relaxed from parallel spins. With the two compared states relaxed and with the full k-points, the best other state of short period (spins opposed in 1/3 of the pairs at 3.97 Å and all at 6.87 Å) lies 18.2 meV per Eu higher. An order that turns over less often, as with two layers up and two down, or unevenly, as with one spin in four, lies closer to parallel spins, at +12.6 meV per Eu with the full k-points, but isn't counted as the best other state. The list leaves out further states, from +27 up.", "It is a half-metal, with its gap in the minority spin. r²SCAN puts europium's filled 4f states too high, which often closes a gap, and then makes its magnetic order and spin polarisation unreliable. In that functional the crystal's electrons nearly fill whole bands, so the real one may well be a semiconductor.", "Spin–orbit coupling takes the ground state's density of states at the Fermi level from 0.23 to 0.52 per eV per atom. So large a change may come from a sharp peak, and is then unreliable.", "r²SCAN+rVV10 can choose the wrong magnetic order in a metal."]}}